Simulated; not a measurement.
{"series": "dissociative adsorption, as the crystal changes (reaction: GaCl₃(g) → GaCl₂* + Cl*; face: (111)B-2×2; cover of the other sites: none; at two atoms of one trimer (bare As and bare As))", "what_changes": "the crystal", "about": "These values are gathered from the members' own records, and the series may have further members that aren't given here. A pair of members is compared in the methods that have both. The methods disagree on it if two put it in opposite orders, each by more than any stated margin, and it's otherwise too close to tell if one is within that margin. Signs are counted likewise. A percentage is null where the mean size is within the margin. Agreement between methods doesn't show that they're right.", "quantities": [{"quantity": "the barrier from the lowest earlier minimum on the surface to the saddle, in eV", "methods_and_checks": ["Plane-wave PAW DFT on slabs in the DFT code, with no zero-point terms. A learned potential proposed the structures, r²SCAN+rVV10 converged them, and any other method is a single point on those. This sort of step missed our check against measurements. Against 3 measured activation energies of hydrides' and HCl's sticking on Si(001) and Ge(001), with zero-point terms added and the lowest of our mechanisms for each, r²SCAN+rVV10 was off by 0.33 eV on average (98% of their mean size), and too low in each. On the same structures the error was 0.26 eV (77%) in HSE06-D3(BJ), 0.21 eV (62%) in rev-vdW-DF2, 0.19 eV (57%) in RPBE. An apparent activation energy of sticking is only a rough measure of the saddle's energy from the gas. RPBE has no dispersion term, so can put a state that dispersion binds, as it does a large adsorbed molecule, far too high. The methods' agreement is therefore also counted without it."], "members": [{"member": "GaAs", "r²SCAN+rVV10": 1.27, "HSE06-D3(BJ)": 1.33, "rev-vdW-DF2": 1.04, "RPBE": 1.19}, {"member": "InAs", "r²SCAN+rVV10": 1.41, "HSE06-D3(BJ)": 1.5, "rev-vdW-DF2": 1.18, "RPBE": 1.25}], "agreement": {"margin": 0.03, "all methods but RPBE": {"on_each_member's_sign": {"agree": 2, "disagree": 0}, "on_each_pair's_order": {"agree": 1, "disagree": 0}}, "all methods": {"on_each_member's_sign": {"agree": 2, "disagree": 0}, "on_each_pair's_order": {"agree": 1, "disagree": 0}}, "HSE06-D3(BJ) against r²SCAN+rVV10": {"on_each_member's_sign": {"agree": 2, "disagree": 0}, "on_each_pair's_order": {"agree": 1, "disagree": 0}, "mean_difference": 0.075, "mean_absolute_difference_as_percent_of_the_mean_size": 5.6, "mean_absolute_difference_in_changes_between_members_as_percent_of_their_mean_size": 21.4}, "rev-vdW-DF2 against r²SCAN+rVV10": {"on_each_member's_sign": {"agree": 2, "disagree": 0}, "on_each_pair's_order": {"agree": 1, "disagree": 0}, "mean_difference": -0.23, "mean_absolute_difference_as_percent_of_the_mean_size": 17.2, "mean_absolute_difference_in_changes_between_members_as_percent_of_their_mean_size": 0.0}, "RPBE against r²SCAN+rVV10": {"on_each_member's_sign": {"agree": 2, "disagree": 0}, "on_each_pair's_order": {"agree": 1, "disagree": 0}, "mean_difference": -0.12, "mean_absolute_difference_as_percent_of_the_mean_size": 9.0, "mean_absolute_difference_in_changes_between_members_as_percent_of_their_mean_size": 57.1}}}, {"quantity": "the largest rise on the whole way from the reactants to the products, any desorption included, in eV", "methods_and_checks": ["Plane-wave PAW DFT on slabs in the DFT code, with no zero-point terms. A learned potential proposed the structures, r²SCAN+rVV10 converged them, and any other method is a single point on those. This sort of step missed our check against measurements. Against 3 measured activation energies of hydrides' and HCl's sticking on Si(001) and Ge(001), with zero-point terms added and the lowest of our mechanisms for each, r²SCAN+rVV10 was off by 0.33 eV on average (98% of their mean size), and too low in each. On the same structures the error was 0.26 eV (77%) in HSE06-D3(BJ), 0.21 eV (62%) in rev-vdW-DF2, 0.19 eV (57%) in RPBE. An apparent activation energy of sticking is only a rough measure of the saddle's energy from the gas. RPBE has no dispersion term, so can put a state that dispersion binds, as it does a large adsorbed molecule, far too high. The methods' agreement is therefore also counted without it."], "members": [{"member": "GaAs", "r²SCAN+rVV10": 1.27, "HSE06-D3(BJ)": 1.33, "rev-vdW-DF2": 1.04, "RPBE": 1.19}, {"member": "InAs", "r²SCAN+rVV10": 1.41, "HSE06-D3(BJ)": 1.5, "rev-vdW-DF2": 1.18, "RPBE": 1.25}], "agreement": {"margin": 0.03, "all methods but RPBE": {"on_each_member's_sign": {"agree": 2, "disagree": 0}, "on_each_pair's_order": {"agree": 1, "disagree": 0}}, "all methods": {"on_each_member's_sign": {"agree": 2, "disagree": 0}, "on_each_pair's_order": {"agree": 1, "disagree": 0}}, "HSE06-D3(BJ) against r²SCAN+rVV10": {"on_each_member's_sign": {"agree": 2, "disagree": 0}, "on_each_pair's_order": {"agree": 1, "disagree": 0}, "mean_difference": 0.075, "mean_absolute_difference_as_percent_of_the_mean_size": 5.6, "mean_absolute_difference_in_changes_between_members_as_percent_of_their_mean_size": 21.4}, "rev-vdW-DF2 against r²SCAN+rVV10": {"on_each_member's_sign": {"agree": 2, "disagree": 0}, "on_each_pair's_order": {"agree": 1, "disagree": 0}, "mean_difference": -0.23, "mean_absolute_difference_as_percent_of_the_mean_size": 17.2, "mean_absolute_difference_in_changes_between_members_as_percent_of_their_mean_size": 0.0}, "RPBE against r²SCAN+rVV10": {"on_each_member's_sign": {"agree": 2, "disagree": 0}, "on_each_pair's_order": {"agree": 1, "disagree": 0}, "mean_difference": -0.12, "mean_absolute_difference_as_percent_of_the_mean_size": 9.0, "mean_absolute_difference_in_changes_between_members_as_percent_of_their_mean_size": 57.1}}}, {"quantity": "the saddle's energy from the gas, in eV", "methods_and_checks": ["Plane-wave PAW DFT on slabs in the DFT code, with no zero-point terms. A learned potential proposed the structures, r²SCAN+rVV10 converged them, and any other method is a single point on those. This sort of step missed our check against measurements. Against 3 measured activation energies of hydrides' and HCl's sticking on Si(001) and Ge(001), with zero-point terms added and the lowest of our mechanisms for each, r²SCAN+rVV10 was off by 0.33 eV on average (98% of their mean size), and too low in each. On the same structures the error was 0.26 eV (77%) in HSE06-D3(BJ), 0.21 eV (62%) in rev-vdW-DF2, 0.19 eV (57%) in RPBE. An apparent activation energy of sticking is only a rough measure of the saddle's energy from the gas. RPBE has no dispersion term, so can put a state that dispersion binds, as it does a large adsorbed molecule, far too high. The methods' agreement is therefore also counted without it."], "members": [{"member": "GaAs", "r²SCAN+rVV10": 0.38, "HSE06-D3(BJ)": 0.21, "rev-vdW-DF2": 0.27, "RPBE": 1.22}, {"member": "InAs", "r²SCAN+rVV10": 0.38, "HSE06-D3(BJ)": 0.23, "rev-vdW-DF2": 0.29, "RPBE": 1.18}], "agreement": {"margin": 0.03, "all methods but RPBE": {"on_each_member's_sign": {"agree": 2, "disagree": 0}, "on_each_pair's_order": {"agree": 0, "disagree": 0, "too_close_to_tell": 1}}, "all methods": {"on_each_member's_sign": {"agree": 2, "disagree": 0}, "on_each_pair's_order": {"agree": 0, "disagree": 0, "too_close_to_tell": 1}}, "HSE06-D3(BJ) against r²SCAN+rVV10": {"on_each_member's_sign": {"agree": 2, "disagree": 0}, "on_each_pair's_order": {"agree": 0, "disagree": 0, "too_close_to_tell": 1}, "mean_difference": -0.16, "mean_absolute_difference_as_percent_of_the_mean_size": 42.1, "mean_absolute_difference_in_changes_between_members_as_percent_of_their_mean_size": null}, "rev-vdW-DF2 against r²SCAN+rVV10": {"on_each_member's_sign": {"agree": 2, "disagree": 0}, "on_each_pair's_order": {"agree": 0, "disagree": 0, "too_close_to_tell": 1}, "mean_difference": -0.1, "mean_absolute_difference_as_percent_of_the_mean_size": 26.3, "mean_absolute_difference_in_changes_between_members_as_percent_of_their_mean_size": null}, "RPBE against r²SCAN+rVV10": {"on_each_member's_sign": {"agree": 2, "disagree": 0}, "on_each_pair's_order": {"agree": 0, "disagree": 0, "too_close_to_tell": 1}, "mean_difference": 0.82, "mean_absolute_difference_as_percent_of_the_mean_size": 215.8, "mean_absolute_difference_in_changes_between_members_as_percent_of_their_mean_size": null}}}, {"quantity": "the adsorption energy, in eV", "methods_and_checks": ["Plane-wave PAW DFT on slabs in the DFT code, with no zero-point terms. A learned potential proposed the structures, r²SCAN+rVV10 converged them, and any other method is a single point on those. This sort of step missed our check against measurements. Against 3 measured activation energies of hydrides' and HCl's sticking on Si(001) and Ge(001), with zero-point terms added and the lowest of our mechanisms for each, r²SCAN+rVV10 was off by 0.33 eV on average (98% of their mean size), and too low in each. On the same structures the error was 0.26 eV (77%) in HSE06-D3(BJ), 0.21 eV (62%) in rev-vdW-DF2, 0.19 eV (57%) in RPBE. An apparent activation energy of sticking is only a rough measure of the saddle's energy from the gas. RPBE has no dispersion term, so can put a state that dispersion binds, as it does a large adsorbed molecule, far too high. The methods' agreement is therefore also counted without it."], "members": [{"member": "GaAs", "r²SCAN+rVV10": -0.89, "HSE06-D3(BJ)": -1.12, "rev-vdW-DF2": -0.78, "RPBE": 0.03}, {"member": "InAs", "r²SCAN+rVV10": -1.03, "HSE06-D3(BJ)": -1.27, "rev-vdW-DF2": -0.9, "RPBE": -0.07}], "agreement": {"margin": 0.03, "all methods but RPBE": {"on_each_member's_sign": {"agree": 2, "disagree": 0}, "on_each_pair's_order": {"agree": 1, "disagree": 0}}, "all methods": {"on_each_member's_sign": {"agree": 1, "disagree": 0, "too_close_to_tell": 1}, "on_each_pair's_order": {"agree": 1, "disagree": 0}}, "HSE06-D3(BJ) against r²SCAN+rVV10": {"on_each_member's_sign": {"agree": 2, "disagree": 0}, "on_each_pair's_order": {"agree": 1, "disagree": 0}, "mean_difference": -0.235, "mean_absolute_difference_as_percent_of_the_mean_size": 24.5, "mean_absolute_difference_in_changes_between_members_as_percent_of_their_mean_size": 7.1}, "rev-vdW-DF2 against r²SCAN+rVV10": {"on_each_member's_sign": {"agree": 2, "disagree": 0}, "on_each_pair's_order": {"agree": 1, "disagree": 0}, "mean_difference": 0.12, "mean_absolute_difference_as_percent_of_the_mean_size": 12.5, "mean_absolute_difference_in_changes_between_members_as_percent_of_their_mean_size": 14.3}, "RPBE against r²SCAN+rVV10": {"on_each_member's_sign": {"agree": 1, "disagree": 0, "too_close_to_tell": 1}, "on_each_pair's_order": {"agree": 1, "disagree": 0}, "mean_difference": 0.94, "mean_absolute_difference_as_percent_of_the_mean_size": 97.9, "mean_absolute_difference_in_changes_between_members_as_percent_of_their_mean_size": 28.6}}}, {"quantity": "the reaction energy, in eV", "methods_and_checks": ["Plane-wave PAW DFT on slabs in the DFT code, with no zero-point terms. A learned potential proposed the structures, r²SCAN+rVV10 converged them, and any other method is a single point on those. This sort of step missed our check against measurements. Against 3 measured activation energies of hydrides' and HCl's sticking on Si(001) and Ge(001), with zero-point terms added and the lowest of our mechanisms for each, r²SCAN+rVV10 was off by 0.33 eV on average (98% of their mean size), and too low in each. On the same structures the error was 0.26 eV (77%) in HSE06-D3(BJ), 0.21 eV (62%) in rev-vdW-DF2, 0.19 eV (57%) in RPBE. An apparent activation energy of sticking is only a rough measure of the saddle's energy from the gas. RPBE has no dispersion term, so can put a state that dispersion binds, as it does a large adsorbed molecule, far too high. The methods' agreement is therefore also counted without it."], "members": [{"member": "GaAs", "r²SCAN+rVV10": -0.35, "HSE06-D3(BJ)": -0.64, "rev-vdW-DF2": -0.35, "RPBE": 0.53}, {"member": "InAs", "r²SCAN+rVV10": -0.45, "HSE06-D3(BJ)": -0.72, "rev-vdW-DF2": -0.43, "RPBE": 0.4}], "agreement": {"margin": 0.03, "all methods but RPBE": {"on_each_member's_sign": {"agree": 2, "disagree": 0}, "on_each_pair's_order": {"agree": 1, "disagree": 0}}, "all methods": {"on_each_member's_sign": {"agree": 0, "disagree": 2}, "on_each_pair's_order": {"agree": 1, "disagree": 0}}, "HSE06-D3(BJ) against r²SCAN+rVV10": {"on_each_member's_sign": {"agree": 2, "disagree": 0}, "on_each_pair's_order": {"agree": 1, "disagree": 0}, "mean_difference": -0.28, "mean_absolute_difference_as_percent_of_the_mean_size": 70.0, "mean_absolute_difference_in_changes_between_members_as_percent_of_their_mean_size": 20.0}, "rev-vdW-DF2 against r²SCAN+rVV10": {"on_each_member's_sign": {"agree": 2, "disagree": 0}, "on_each_pair's_order": {"agree": 1, "disagree": 0}, "mean_difference": 0.01, "mean_absolute_difference_as_percent_of_the_mean_size": 2.5, "mean_absolute_difference_in_changes_between_members_as_percent_of_their_mean_size": 20.0}, "RPBE against r²SCAN+rVV10": {"on_each_member's_sign": {"agree": 0, "disagree": 2}, "on_each_pair's_order": {"agree": 1, "disagree": 0}, "mean_difference": 0.865, "mean_absolute_difference_as_percent_of_the_mean_size": 216.2, "mean_absolute_difference_in_changes_between_members_as_percent_of_their_mean_size": 30.0}}}]}